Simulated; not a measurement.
{"series": "On amorphous SiO₂ with 1.4 free OH per nm², one Si atom takes one CH₃COO after another", "what_changes": "their number", "about": "These values are gathered from the members' own records, and the series may have further members that aren't given here. A pair of members is compared in the methods that have both. The methods disagree on it if two put it in opposite orders, each by more than any stated margin, and it's otherwise too close to tell if one is within that margin. Signs are counted likewise. A percentage is null where the mean size is within the margin. Agreement between methods doesn't show that they're right.", "quantities": [{"quantity": "the energy to take up the last ligand from its acid, in eV", "methods_and_checks": ["A model of a step in thermal atomic layer etching. Materials and reagents are varied systematically, so this pair needn't be a known or workable etch. Each value is the energy of its equation's right side less the left, so a large positive one is a very unfavourable step. What isn't in square brackets is a gas. Each gas is the one written molecule, though some would condense or form dimers, as those of Al and Ga do strongly. Plane-wave PAW DFT, with no zero-point terms. Learned potentials proposed the structures, r²SCAN+rVV10 converged them, and any other method is a single point on those. RPBE has no dispersion term, so can put a state that dispersion binds, as it does a large adsorbed molecule, far too high. This sort missed our check against whether acetylacetone etches oxide powders continuously, a little or not at all, which tests only an order. Over 9 cases, the energy of an atom's whole removal from one flat face in r²SCAN+rVV10 put 7 of 20 like pairs (35%) in the measured order, where the mark was 75% and chance gives 50%. So these energies alone don't tell which oxides an acid etches. No other acid was tested. Split afterwards, 4 of 6 pairs of one valence were right, but only 3 of the other 14. The likely reason is that these energies lack the entropy of the gas that is used up, and so favour a metal that takes more ligands. With two or more ligands on the atom, one search alone can miss a far lower form. "], "members": [{"member": "1", "note": "[surface] + CH₃COOH → [Si with 1 CH₃COO, 1 H]. The reacting Si is in a strained three-membered ring, so it's probably more reactive than most of a silica surface. The whole face can rebuild to a lower form. Its own record lists a doubt.", "r²SCAN+rVV10": -1.88, "HSE06-D3(BJ)": -1.88, "rev-vdW-DF2": -1.6, "RPBE": -0.82, "ωB97M-V": -1.78}, {"member": "2", "note": "[Si with 1 CH₃COO, 1 H] + CH₃COOH → [Si with 2 CH₃COO, 2 H]. With 2 CH₃COO, 1 of the surface's own O has changed site. That state's energy includes this, on which the methods can differ much. The reacting Si is in a strained three-membered ring, so it's probably more reactive than most of a silica surface. The whole face can rebuild to a lower form. Its own record lists a doubt.", "r²SCAN+rVV10": -1.24, "HSE06-D3(BJ)": -1.11, "rev-vdW-DF2": -1.04, "RPBE": 0.0, "ωB97M-V": -1.23}, {"member": "3", "note": "[Si with 2 CH₃COO, 2 H] + CH₃COOH → [Si with 3 CH₃COO, 3 H]. With 2 CH₃COO, 1 of the surface's own O has changed site. That state's energy includes this, on which the methods can differ much. With 3 CH₃COO, 1 of the surface's own O has changed site. That state's energy includes this, on which the methods can differ much. With 3 CH₃COO, the Si atom has moved 2.7 Å from its site, and is already partly removed. By a learned potential, the surface with 3 CH₃COO on its Si atom and 3 H on its O atoms is metastable by about 1.1 eV. The reacting Si is in a strained three-membered ring, so it's probably more reactive than most of a silica surface. The whole face can rebuild to a lower form. Its own record lists a doubt.", "r²SCAN+rVV10": -0.56, "HSE06-D3(BJ)": -0.56, "rev-vdW-DF2": -0.54, "RPBE": -0.6, "ωB97M-V": -0.57}, {"member": "4", "note": "[Si with 3 CH₃COO, 3 H] + CH₃COOH → [Si with 4 CH₃COO, 4 H]. With 3 CH₃COO, 1 of the surface's own O has changed site. That state's energy includes this, on which the methods can differ much. With 3 CH₃COO, the Si atom has moved 2.7 Å from its site, and is already partly removed. With 4 CH₃COO, the Si atom has moved 6.2 Å from its site, and is already partly removed. By a learned potential, the surface with 3 CH₃COO on its Si atom and 3 H on its O atoms is metastable by about 1.1 eV. The reacting Si is in a strained three-membered ring, so it's probably more reactive than most of a silica surface. The whole face can rebuild to a lower form. Its own record lists a doubt.", "r²SCAN+rVV10": -0.45, "HSE06-D3(BJ)": -0.41, "rev-vdW-DF2": -0.45, "RPBE": 0.37, "ωB97M-V": -0.42}], "agreement": {"margin": 0.03, "all methods but RPBE": {"on_each_member's_sign": {"agree": 4, "disagree": 0}, "on_each_pair's_order": {"agree": 6, "disagree": 0}}, "all methods": {"on_each_member's_sign": {"agree": 2, "disagree": 1, "too_close_to_tell": 1}, "on_each_pair's_order": {"agree": 5, "disagree": 1}}, "HSE06-D3(BJ) against r²SCAN+rVV10": {"on_each_member's_sign": {"agree": 4, "disagree": 0}, "on_each_pair's_order": {"agree": 6, "disagree": 0}, "mean_difference": 0.0425, "mean_absolute_difference_as_percent_of_the_mean_size": 4.1, "mean_absolute_difference_in_changes_between_members_as_percent_of_their_mean_size": 8.7}, "rev-vdW-DF2 against r²SCAN+rVV10": {"on_each_member's_sign": {"agree": 4, "disagree": 0}, "on_each_pair's_order": {"agree": 6, "disagree": 0}, "mean_difference": 0.125, "mean_absolute_difference_as_percent_of_the_mean_size": 12.1, "mean_absolute_difference_in_changes_between_members_as_percent_of_their_mean_size": 20.5}, "ωB97M-V against r²SCAN+rVV10": {"on_each_member's_sign": {"agree": 4, "disagree": 0}, "on_each_pair's_order": {"agree": 6, "disagree": 0}, "mean_difference": 0.0325, "mean_absolute_difference_as_percent_of_the_mean_size": 3.6, "mean_absolute_difference_in_changes_between_members_as_percent_of_their_mean_size": 7.0}, "RPBE against r²SCAN+rVV10": {"on_each_member's_sign": {"agree": 2, "disagree": 1, "too_close_to_tell": 1}, "on_each_pair's_order": {"agree": 5, "disagree": 1}, "mean_difference": 0.77, "mean_absolute_difference_as_percent_of_the_mean_size": 76.5, "mean_absolute_difference_in_changes_between_members_as_percent_of_their_mean_size": 82.1}}}]}